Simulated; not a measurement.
{"formula": "NaCeIn2I6", "space_group": "R3", "property": "band gap", "method": {"name": "HSE06, without phonons or spin–orbit coupling", "program": "dft", "known_error": "We have no test on such magnets, and in our tests on 44 magnetic insulators of 3d metals HSE06 missed the measured gap by 0.7 eV on average."}, "notes": ["The least direct gap is taken within one spin.", "Spin–orbit coupling, which is left out, may narrow this gap.", "In our tests on 207 iodides, it took 0.2 eV off the gap in the median, and up to 0.5.", "HSE06 with spin–orbit coupling isn't set up here for magnets.", "Coordinates of k are in the reciprocal axes of the conventional cell.", "The remaining notes are on the crystal's structure and ground state.", "r²SCAN+U can choose the wrong magnetic order, or give one to a crystal that really has none."], "caution": "The crystal's structure or ground state is in some doubt; see the notes after the results.", "values": {"band_gap_eV": 3.26, "gap_type": "between opposite spins", "valence_top_at": "Γ", "conduction_bottom_at": "zone-boundary point k = (0.5, 0, 0.5)", "least_direct_gap_eV": 3.35, "least_direct_gap_at": "Γ", "band_gap_with_spin_orbit_eV": null, "sizes_of_the_largest_moments_within_atomic_spheres_μB": {"Ce": 1.01}}, "structure": {"cell": {"a": 8.522, "c": 21.514}, "sites": [["Na", "3a", 0, 0, 0], ["Ce", "3a", 0, 0, 0.495], ["In", "3a", 0, 0, 0.2918], ["In", "3a", 0, 0, 0.7972], ["I", "9b", 0.067, 0.3404, 0.5722], ["I", "9b", 0.0642, 0.7084, 0.0707]], "relaxed_in": "r²SCAN+U (U = 1 eV on Ce)", "starting_structure": "a calculated one from the Alexandria database"}, "ground_state": {"method": "r²SCAN+U", "program": "dft", "energy_above_hull_meV_per_atom": 31, "band_gap_eV": 1.84, "magnetic_order": "ferromagnetic", "kind_of_order_is_decided_in_this_method": false}, "notes_on_the_results": {"notes": ["The valence top is in the minority spin, and the conduction bottom in the other.", "The remaining notes are on the crystal's structure and ground state.", "The magnetic order is undecided, since the lowest states are too close to rank with confidence. The spins lie 8.5 Å or more apart and hardly couple, so they would be paramagnetic at all but the lowest temperatures."]}, "run_times": {"this_property": ["HSE06 single point with band energies (10 atoms, 16 k-points, bands at 3 k-points, spin-polarised): 2.5 min on 16 vCPUs (Intel Xeon)."]}}